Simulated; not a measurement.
{"formula": "Sr2ZnAs2", "space_group": "Ibam", "property": "lattice thermal conductivity", "of": {"temperature_K": 600}, "method": {"name": "the phonons' Boltzmann equation with three-phonon, four-phonon and isotope scattering, and wave-like tunnelling between branches, on forces from r²SCAN+rVV10", "program": "The DFT code, phono3py 4.13 and FourPhonon 1.3, with our own scripts for the force constants", "known_error": "In our test of r²SCAN near 300 K on 7 crystals with such strongly damped phonons, it was typically a factor of 1.4 from the measured value, and mostly too low."}, "notes": ["The crystal is taken as perfectly ordered, and any mixing of its elements on one kind of site, as in a solid solution, would usually lower the conductivity, and greatly if their masses differ widely.", "The conductivity is a mean over directions, for the perfect lattice as it is at 0 K, whether or not that survives to this temperature.", "The force constants were fitted to the forces in 128 randomly displaced supercells, with Born charges found by perturbation theory with r²SCAN.", "The strongest bonds set the cubic forces' share, which says little of a loosely held atom.", "The carriers' medians are weighted by the heat that each mode carries, and that of the free path needn't be the product of the other two. These medians follow whichever modes still carry the heat, so more scattering can raise them.", "Branches are counted from the lowest at each wavevector.", "The phonons' mesh has 990 wavevectors, and a listed mode's share of the heat is that of all its equivalent wavevectors together. The modes nearest Γ also stand for the longer waves that the mesh misses, so their shares, and those of the lowest frequencies, depend on the mesh.", "Tunnelling between branches is in the conductivity, and is left out of the shares of the heat and of the medians.", "Wavevectors q are in the reciprocal axes of the conventional cell. After ≡ comes the shortest equivalent one."], "caution": "Some of these results are doubtful; see the notes after them.", "structure": {"cell": {"a": 6.569, "b": 12.768, "c": 6.334}, "sites": [["Sr", "8j", 0.1949, 0.3605, 0], ["Zn", "4a", 0, 0, 0.25], ["As", "8j", 0.2118, 0.1131, 0]], "relaxed_in": "r²SCAN+rVV10", "starting_structure": "a guess, made by putting other elements into another crystal's structure, and relaxing or resizing it with learned potentials"}, "values": {"conductivity_W_per_m_K": 1.2, "conductivity_by_axis_W_per_m_K": {"a": 1.1, "b": 1.0, "c": 1.3}, "isotopically_pure_conductivity_W_per_m_K": 1.2, "conductivity_in_100_nm_grains_W_per_m_K": 0.98, "conductivity_by_axis_within_one_100_nm_grain_W_per_m_K": {"a": 0.96, "b": 0.85, "c": 1.1}, "frequency_below_which_heat_is_carried_in_100_nm_grains_cm-1": {"50%": 51, "90%": 130}, "percent_of_heat_by_the_lowest_three_branches_in_100_nm_grains": 65, "lattice_thermal_diffusivity_mm2_per_s": 0.75, "isochoric_heat_capacity_MJ_per_m3_K": 1.55, "heat_carriers": {"median_free_path_nm": 9.9, "median_speed_km_per_s": 2.1, "median_lifetime_ps": 4.0, "percent_of_heat_capacity_that_carries_half_the_heat": 1.1}, "frequency_below_which_heat_is_carried_cm-1": {"50%": 44, "90%": 123}, "percent_of_heat_by_frequency_cm-1": {"0 to 20": 17, "20 to 40": 29, "40 to 60": 21, "60 to 80": 8, "80 to 100": 9, "100 to 120": 6, "120 to 140": 5, "140 to 160": 2, "over 160": 3}, "percent_of_heat_by_branch": {"1": 22, "2": 25, "3": 24, "4": 2, "5": 1, "6": 1, "7 to 30": 24}, "modes_that_carry_the_most_heat": [{"branch": 3, "at": "q = (1/9, 1/5, 1/11)", "equivalent_wavevectors": 8, "frequency_cm-1": 38, "speed_km_per_s": 4.0, "lifetime_ps": 9.0, "percent_of_heat": 2.8}, {"branch": 3, "at": "q = (1/9, 1/5, 0)", "equivalent_wavevectors": 4, "frequency_cm-1": 33, "speed_km_per_s": 4.1, "lifetime_ps": 14, "percent_of_heat": 2.6}, {"branch": 2, "at": "q = (0, 1/5, 0)", "equivalent_wavevectors": 2, "frequency_cm-1": 13, "speed_km_per_s": 2.4, "lifetime_ps": 72, "percent_of_heat": 2.4}, {"branch": 1, "at": "q = (1/9, 0, 0)", "equivalent_wavevectors": 2, "frequency_cm-1": 14, "speed_km_per_s": 2.4, "lifetime_ps": 51, "percent_of_heat": 2.0}, {"branch": 3, "at": "q = (0, 1/5, 1/11)", "equivalent_wavevectors": 4, "frequency_cm-1": 29, "speed_km_per_s": 4.0, "lifetime_ps": 12, "percent_of_heat": 1.9}, {"branch": 2, "at": "q = (1/9, 0, 1/11)", "equivalent_wavevectors": 4, "frequency_cm-1": 18, "speed_km_per_s": 2.4, "lifetime_ps": 29, "percent_of_heat": 1.8}, {"branch": 1, "at": "q = (0, 1/5, 0)", "equivalent_wavevectors": 2, "frequency_cm-1": 11, "speed_km_per_s": 2.1, "lifetime_ps": 62, "percent_of_heat": 1.7}, {"branch": 1, "at": "q = (0, 0, 1/11)", "equivalent_wavevectors": 2, "frequency_cm-1": 11, "speed_km_per_s": 2.2, "lifetime_ps": 62, "percent_of_heat": 1.7}], "heat_capacity_weighted_anharmonic_linewidth_percent_of_frequency": 4.3, "cubic_forces_at_classical_thermal_displacements_percent_of_harmonic": 28, "four_phonon_percent_of_heat_carrying_phonons_scattering": 11, "tunnelling_percent_of_conductivity": 18}, "ground_state": {"method": "r²SCAN+rVV10", "program": "dft", "energy_above_hull_meV_per_atom": 0, "magnetic_order": "none"}, "notes_on_the_results": {"notes": ["The conductivity would be 12% higher without four-phonon scattering, and unchanged in the relaxation-time approximation.", "Our own correction for the longest sound waves, which phono3py's mesh samples poorly, gives 10% of the conductivity.", "The grains' walls are taken to scatter every phonon. The conductivity in grains includes 0.21 W/(m K) of tunnelling, which was calculated again with the walls' scattering added to the modes' widths. The values by axis within one grain include tunnelling.", "Tunnelling isn't calculated again for the mean values without four-phonon scattering and with one isotope of each element, but is held at 0.21 W/(m K).", "By the fitted force constants, the lowest optical mode at Γ is 83 cm⁻¹, with 74% of its kinetic energy on Sr and 16% on Zn; and the lowest mode of the waves that double the cell, at the zone-boundary point q = (0, 0, 1) ≡ (0, 1, 0), is 42 cm⁻¹, moving the atoms mostly along c, with 39% of its kinetic energy on As, 39% on Sr and 22% on Zn. A mode can be low because its atoms are heavy, so these shares needn't show which atom is held most loosely.", "At 600 K its phonons are strongly damped. Heat then also shifts their frequencies, which is left out, and can change the value by a third or more.", "A separate calculation of its harmonic spectrum, by frozen waves, found no imaginary mode at its own wavevectors.", "The remaining notes are on the crystal's structure and ground state.", "At its size, the gap in r²SCAN+rVV10 is typically 20 to 40% too narrow, by our tests, and can be under half the real one."]}, "run_times": {"this_property": ["Drawing of randomly displaced supercells: 1 s on 4 vCPUs (Intel Xeon).", "r²SCAN+rVV10 single point, 132 runs: from 8 s (30 atoms, 12 k-points) to 31 s (50 atoms, 16 k-points) on 16 vCPUs (AMD EPYC), summing to 33 min.", "r²SCAN DFPT permittivity and Born charges with their ground state (10 atoms, 96 k-points, further k-points of its own for the field's response): 49 s on 16 vCPUs (AMD EPYC).", "phono3py and FourPhonon, phonon Boltzmann transport with three-phonon scattering and randomly sampled four-phonon processes, after a fit of force constants to given forces (10 atoms, 990 three-phonon q-points): 3.2 min on 16 vCPUs (Intel Xeon).", "Together these used 9.8 vCPU-hours."]}}